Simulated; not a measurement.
{"series": "recombinative desorption, as the face changes (reaction: CH₃* + H* → CH₄(g); crystal: Si; cover of the other sites: none; site's atoms: Si and Ge)", "what_changes": "the face", "about": "These values are gathered from the members' own records, and the series may have further members that aren't given here. A pair of members is compared in the methods that have both. The methods disagree on it if two put it in opposite orders, each by more than any stated margin, and it's otherwise too close to tell if one is within that margin. Signs are counted likewise. A percentage is null where the mean size is within the margin. Agreement between methods doesn't show that they're right.", "quantities": [{"quantity": "the barrier from the lowest earlier minimum on the surface to the saddle, in eV", "methods_and_checks": ["Plane-wave PAW DFT on slabs in the DFT code, with no zero-point terms. A learned potential proposed the structures, r²SCAN+rVV10 converged them, and any other method is a single point on those. This sort of step missed our check against measurements. Against 6 measured barriers to the desorption of H₂ from Si, Ge and diamond, and of HCl and HBr from Ge, with zero-point terms added and the lowest of our mechanisms for each, r²SCAN+rVV10 was off by 0.33 eV on average (15% of their mean size), and too high in 4. On the same structures the error was 0.34 eV (15%) in HSE06-D3(BJ), 0.43 eV (19%) in rev-vdW-DF2, 0.49 eV (21%) in RPBE. Of 8 differences over 0.3 eV between those cases, r²SCAN+rVV10 had the right sign in 8, and was off by 0.63 eV (39%) on average. Most of the references rest on desorption peaks with an assumed prefactor, and are uncertain by about 15%. The largest misses, on diamond, are each for one mechanism. RPBE has no dispersion term, so can put a state that dispersion binds, as it does a large adsorbed molecule, far too high. The methods' agreement is therefore also counted without it."], "members": [{"member": "(001)-2×1 with rebonded SB steps, at two neighbouring rebonded atoms at a step's foot (Si–CH₃ and Ge–H)", "note": "Its own record lists a doubt.", "r²SCAN+rVV10": 2.58, "HSE06-D3(BJ)": 2.64, "rev-vdW-DF2": 2.48, "RPBE": 2.53}, {"member": "(001)-2×1, at the two atoms of one dimer (Si–CH₃ and Ge–H)", "note": "Its own record lists a doubt.", "r²SCAN+rVV10": 2.33, "HSE06-D3(BJ)": 2.34, "rev-vdW-DF2": 2.12, "RPBE": 2.14}, {"member": "(111)-2×2 with adatoms, at an adatom and the nearest rest atom (Si–CH₃ and Ge–H)", "r²SCAN+rVV10": 2.89, "HSE06-D3(BJ)": 3.05, "rev-vdW-DF2": 2.89, "RPBE": 2.84}], "agreement": {"margin": 0.03, "all methods but RPBE": {"on_each_member's_sign": {"agree": 3, "disagree": 0}, "on_each_pair's_order": {"agree": 3, "disagree": 0}}, "all methods": {"on_each_member's_sign": {"agree": 3, "disagree": 0}, "on_each_pair's_order": {"agree": 3, "disagree": 0}}, "HSE06-D3(BJ) against r²SCAN+rVV10": {"on_each_member's_sign": {"agree": 3, "disagree": 0}, "on_each_pair's_order": {"agree": 3, "disagree": 0}, "mean_difference": 0.0767, "mean_absolute_difference_as_percent_of_the_mean_size": 2.9, "mean_absolute_difference_in_changes_between_members_as_percent_of_their_mean_size": 26.8}, "rev-vdW-DF2 against r²SCAN+rVV10": {"on_each_member's_sign": {"agree": 3, "disagree": 0}, "on_each_pair's_order": {"agree": 3, "disagree": 0}, "mean_difference": -0.103, "mean_absolute_difference_as_percent_of_the_mean_size": 4.0, "mean_absolute_difference_in_changes_between_members_as_percent_of_their_mean_size": 37.5}, "RPBE against r²SCAN+rVV10": {"on_each_member's_sign": {"agree": 3, "disagree": 0}, "on_each_pair's_order": {"agree": 3, "disagree": 0}, "mean_difference": -0.0967, "mean_absolute_difference_as_percent_of_the_mean_size": 3.7, "mean_absolute_difference_in_changes_between_members_as_percent_of_their_mean_size": 25.0}}}, {"quantity": "the largest rise on the whole way from the reactants to the products, any desorption included, in eV", "methods_and_checks": ["Plane-wave PAW DFT on slabs in the DFT code, with no zero-point terms. A learned potential proposed the structures, r²SCAN+rVV10 converged them, and any other method is a single point on those. This sort of step missed our check against measurements. Against 6 measured barriers to the desorption of H₂ from Si, Ge and diamond, and of HCl and HBr from Ge, with zero-point terms added and the lowest of our mechanisms for each, r²SCAN+rVV10 was off by 0.33 eV on average (15% of their mean size), and too high in 4. On the same structures the error was 0.34 eV (15%) in HSE06-D3(BJ), 0.43 eV (19%) in rev-vdW-DF2, 0.49 eV (21%) in RPBE. Of 8 differences over 0.3 eV between those cases, r²SCAN+rVV10 had the right sign in 8, and was off by 0.63 eV (39%) on average. Most of the references rest on desorption peaks with an assumed prefactor, and are uncertain by about 15%. The largest misses, on diamond, are each for one mechanism. RPBE has no dispersion term, so can put a state that dispersion binds, as it does a large adsorbed molecule, far too high. The methods' agreement is therefore also counted without it."], "members": [{"member": "(001)-2×1 with rebonded SB steps, at two neighbouring rebonded atoms at a step's foot (Si–CH₃ and Ge–H)", "note": "Its own record lists a doubt.", "r²SCAN+rVV10": 2.58, "HSE06-D3(BJ)": 2.64, "rev-vdW-DF2": 2.48, "RPBE": 2.53}, {"member": "(001)-2×1, at the two atoms of one dimer (Si–CH₃ and Ge–H)", "note": "Its own record lists a doubt.", "r²SCAN+rVV10": 2.33, "HSE06-D3(BJ)": 2.34, "rev-vdW-DF2": 2.12, "RPBE": 2.14}, {"member": "(111)-2×2 with adatoms, at an adatom and the nearest rest atom (Si–CH₃ and Ge–H)", "r²SCAN+rVV10": 2.89, "HSE06-D3(BJ)": 3.05, "rev-vdW-DF2": 2.89, "RPBE": 2.84}], "agreement": {"margin": 0.03, "all methods but RPBE": {"on_each_member's_sign": {"agree": 3, "disagree": 0}, "on_each_pair's_order": {"agree": 3, "disagree": 0}}, "all methods": {"on_each_member's_sign": {"agree": 3, "disagree": 0}, "on_each_pair's_order": {"agree": 3, "disagree": 0}}, "HSE06-D3(BJ) against r²SCAN+rVV10": {"on_each_member's_sign": {"agree": 3, "disagree": 0}, "on_each_pair's_order": {"agree": 3, "disagree": 0}, "mean_difference": 0.0767, "mean_absolute_difference_as_percent_of_the_mean_size": 2.9, "mean_absolute_difference_in_changes_between_members_as_percent_of_their_mean_size": 26.8}, "rev-vdW-DF2 against r²SCAN+rVV10": {"on_each_member's_sign": {"agree": 3, "disagree": 0}, "on_each_pair's_order": {"agree": 3, "disagree": 0}, "mean_difference": -0.103, "mean_absolute_difference_as_percent_of_the_mean_size": 4.0, "mean_absolute_difference_in_changes_between_members_as_percent_of_their_mean_size": 37.5}, "RPBE against r²SCAN+rVV10": {"on_each_member's_sign": {"agree": 3, "disagree": 0}, "on_each_pair's_order": {"agree": 3, "disagree": 0}, "mean_difference": -0.0967, "mean_absolute_difference_as_percent_of_the_mean_size": 3.7, "mean_absolute_difference_in_changes_between_members_as_percent_of_their_mean_size": 25.0}}}, {"quantity": "the reaction energy, in eV", "methods_and_checks": ["Plane-wave PAW DFT on slabs in the DFT code, with no zero-point terms. A learned potential proposed the structures, r²SCAN+rVV10 converged them, and any other method is a single point on those. This sort of step missed our check against measurements. Against 6 measured barriers to the desorption of H₂ from Si, Ge and diamond, and of HCl and HBr from Ge, with zero-point terms added and the lowest of our mechanisms for each, r²SCAN+rVV10 was off by 0.33 eV on average (15% of their mean size), and too high in 4. On the same structures the error was 0.34 eV (15%) in HSE06-D3(BJ), 0.43 eV (19%) in rev-vdW-DF2, 0.49 eV (21%) in RPBE. Of 8 differences over 0.3 eV between those cases, r²SCAN+rVV10 had the right sign in 8, and was off by 0.63 eV (39%) on average. Most of the references rest on desorption peaks with an assumed prefactor, and are uncertain by about 15%. The largest misses, on diamond, are each for one mechanism. RPBE has no dispersion term, so can put a state that dispersion binds, as it does a large adsorbed molecule, far too high. The methods' agreement is therefore also counted without it."], "members": [{"member": "(001)-2×1 with rebonded SB steps, at two neighbouring rebonded atoms at a step's foot (Si–CH₃ and Ge–H)", "note": "Other bonds changed too, so its value isn't this step's."}, {"member": "(001)-2×1, at the two atoms of one dimer (Si–CH₃ and Ge–H)", "note": "Its own record lists a doubt.", "r²SCAN+rVV10": 1.46, "HSE06-D3(BJ)": 1.43, "rev-vdW-DF2": 1.16, "RPBE": 0.79}, {"member": "(111)-2×2 with adatoms, at an adatom and the nearest rest atom (Si–CH₃ and Ge–H)", "r²SCAN+rVV10": 1.08, "HSE06-D3(BJ)": 1.2, "rev-vdW-DF2": 0.8, "RPBE": 0.59}], "agreement": {"margin": 0.03, "all methods but RPBE": {"on_each_member's_sign": {"agree": 2, "disagree": 0}, "on_each_pair's_order": {"agree": 1, "disagree": 0}}, "all methods": {"on_each_member's_sign": {"agree": 2, "disagree": 0}, "on_each_pair's_order": {"agree": 1, "disagree": 0}}, "HSE06-D3(BJ) against r²SCAN+rVV10": {"on_each_member's_sign": {"agree": 2, "disagree": 0}, "on_each_pair's_order": {"agree": 1, "disagree": 0}, "mean_difference": 0.045, "mean_absolute_difference_as_percent_of_the_mean_size": 5.9, "mean_absolute_difference_in_changes_between_members_as_percent_of_their_mean_size": 39.5}, "rev-vdW-DF2 against r²SCAN+rVV10": {"on_each_member's_sign": {"agree": 2, "disagree": 0}, "on_each_pair's_order": {"agree": 1, "disagree": 0}, "mean_difference": -0.29, "mean_absolute_difference_as_percent_of_the_mean_size": 22.8, "mean_absolute_difference_in_changes_between_members_as_percent_of_their_mean_size": 5.3}, "RPBE against r²SCAN+rVV10": {"on_each_member's_sign": {"agree": 2, "disagree": 0}, "on_each_pair's_order": {"agree": 1, "disagree": 0}, "mean_difference": -0.58, "mean_absolute_difference_as_percent_of_the_mean_size": 45.7, "mean_absolute_difference_in_changes_between_members_as_percent_of_their_mean_size": 47.4}}}]}